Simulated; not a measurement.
{"formula": "Sc2Pd9Sn", "space_group": "P4/mmm", "property": "plasma frequency and Fermi velocity", "method": {"name": "r²SCAN", "program": "The DFT code and BoltzTraP2 26.3.1", "known_error": "In our tests on 28 metals, its plasma frequencies missed the measured ones by 13% in the median and were mostly too high, most of all in the magnets Fe and FeSn, at 1.7 and 2.6 times the measured."}, "notes": ["BoltzTraP2 interpolated the bands from 270 irreducible k-points. The sums over the Fermi surface are at 300 K, without spin–orbit coupling. The plasma frequency is Drude's, unscreened. All electrons are taken to have one mean free path λ, which isn't calculated. Correlations that make electrons heavier are left out."], "structure": {"cell": {"a": 3.993, "c": 11.894}, "sites": [["Sc", "2g", 0, 0, 0.3345], ["Pd", "1c", 0.5, 0.5, 0], ["Pd", "2e", 0, 0.5, 0.5], ["Pd", "2h", 0.5, 0.5, 0.3333], ["Pd", "4i", 0, 0.5, 0.1676], ["Sn", "1a", 0, 0, 0]], "relaxed_in": "r²SCAN", "starting_structure": "a calculated one from the Alexandria database"}, "values": {"plasma_frequency_eV": 3.47, "rms_fermi_velocity_1e5_m_per_s": 3.78, "resistivity_times_mean_free_path_1e-16_ohm_m2": 18.2, "lowest_plasma_frequency_eV": 2.8, "highest_plasma_frequency_eV": 3.76, "resistivity_times_mean_free_path_along_best_axis_1e-16_ohm_m2": 16.9, "resistivity_times_mean_free_path_along_worst_axis_1e-16_ohm_m2": 21.6}, "ground_state": {"method": "r²SCAN", "program": "dft", "energy_above_hull_meV_per_atom": 0, "magnetic_order": "none"}, "notes_on_the_results": {"notes": ["The plasma frequency is 3.76 eV in the ab plane and 2.80 along c, with a root mean square of 3.47. On their own k-mesh, these sums have 0.51 states per eV and atom at the Fermi level.", "The resistivity times λ is 16.9 × 10⁻¹⁶ Ω m² in the ab plane and 21.6 along c, with a harmonic mean of 18.2."]}, "run_times": {"this_property": ["r²SCAN single point with band energies (12 atoms, 256 k-points, bands at 50 k-points): 16 s on 4 vCPUs (AMD EPYC).", "r²SCAN single point with band energies, 4 runs (12 atoms, 256 k-points): from 12 s (bands at 126 k-points) to 26 s (bands at 320 k-points) on 16 vCPUs (AMD EPYC), summing to 78 s.", "BoltzTraP2, band interpolation and Boltzmann transport, 3 runs (12 atoms): from 5 s (9 bands, 50 irreducible k-points) to 6 s (10 bands, 270 irreducible k-points) on 4 vCPUs (AMD EPYC), summing to 17 s.", "Together these used 23 vCPU-minutes."]}}